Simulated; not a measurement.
{"formula": "Ca2FeAlO5", "space_group": "Ima2", "property": "spontaneous polarisation and its reversal", "method": {"name": "r²SCAN+U (U = 2.5 eV on Fe), by the Berry phase along a path from a relaxed non-polar structure, at 0 K", "program": "The DFT code, with our own scripts for that structure, the path, the branch and the barrier", "known_error": "In our tests on 22 ferroelectric phases, the polarisation at 0 K was typically 28% from the one measured at finite temperature and usually too high, by half or more in all five with barriers under 5 meV per atom. At worst it was 6.6 times the measured one in SrBi₂Ta₂O₉ and 3.5 times in Sn₂P₂S₆, or 1.9 and 2.3 times other published values, which we took up only after seeing those misses. No measurement tests the barrier or the field."}, "notes": ["The polarisation is the change from the reference, a non-polar structure halfway to the reversed crystal, on the one branch that the Berry phase follows over 7 points of a path from there to the crystal, which are interpolated and not relaxed. It is the charge that this route carries, and one that moves other atoms, or turns whole molecules, can give another size or the opposite sign.", "The reference was relaxed with its symmetry held, and is given with its own axes, origin and order of sites.", "The shifts of the crystal's sites run from the reference to the crystal, and are measured from the mean of the O atoms.", "The reference is the top of the path. Another route could be easier.", "The ideal field comes from the path's steepest slope of the energy against the polarisation, with the whole crystal turning over at once. Real crystals switch at far lower fields, by moving the walls between domains, if they don't break down first.", "References were sought only in the crystal's primitive cell. An antipolar order that needs a larger cell wasn't tried, and could lie far lower, even below the crystal.", "Beside a near reference, a far one is taken for the top of the polar well only where a firm path with a low barrier leads to it.", "The remaining notes are on the crystal's structure and ground state.", "In our tests on oxides, the gap in r²SCAN with a U missed measured ones by 0.5 eV on average, and was about as often too wide as too narrow.", "r²SCAN+U can choose the wrong magnetic order, or give one to a crystal that really has none."], "caution": "Some of these results are doubtful; see the notes after them.", "values": {"spontaneous_polarisation_μC_per_cm2": 41.5, "switching_barrier_upper_bound_meV_per_atom": 101, "polar_well_depth_upper_bound_meV_per_atom": 101, "ideal_switching_field_upper_bound_MV_per_cm": 51.2, "its_components_along_the_axes_μC_per_cm2": {"c": 41.5}, "quanta_between_branches_μC_per_cm2": {"c": 39.7}, "shifts_along_the_polarisation_Å": {"Ca": 0.25, "Fe": 0.19, "Al": 0.41, "O1": -0.51, "O2": 0.2, "O3": 0.05}, "reference_band_gap_eV": 2.11, "reference_energy_above_the_crystal_meV_per_atom": 101, "reference_structure": {"space_group": "Imma", "cell": {"a": 5.302, "b": 14.574, "c": 5.664}, "sites": [["Ca", "8h", 0, 0.1079, 0.4668], ["Fe", "4a", 0, 0, 0], ["Al", "4e", 0, 0.25, 0.9264], ["O", "4e", 0, 0.25, 0.6214], ["O", "8g", 0.25, 0.513, 0.25], ["O", "8h", 0, 0.1453, 0.0663]]}}, "structure": {"cell": {"a": 14.342, "b": 5.625, "c": 5.359}, "sites": [["Ca", "8c", 0.1095, 0.0306, 0], ["Fe", "4a", 0, 0, 0.4899], ["Al", "4b", 0.25, 0.5757, 0.0312], ["O", "4b", 0.25, 0.6495, 0.3596], ["O", "8c", 0.0149, 0.7462, 0.2416], ["O", "8c", 0.1463, 0.0724, 0.4633]], "relaxed_in": "r²SCAN+U (U = 2.5 eV on Fe)", "starting_structure": "a calculated one from the Materials Project"}, "ground_state": {"method": "r²SCAN+U", "program": "dft", "energy_above_hull_meV_per_atom": 0, "magnetic_order": "antiferromagnetic"}, "notes_on_the_results": {"notes": ["Those differ slightly, which adds to the error of any difference between the runs, and can by itself fail a check.", "The path has a gap at every point that was calculated.", "Another reference, in space group P4/mmm, lies 323 meV per atom above the crystal. Its unrelaxed path's barrier is 323 meV per atom. It gives the same polarisation.", "The search went on to far references, which take a large shear, or a shift of over 1.2 Å for some atom or 0.56 Å as a root mean square. Their paths' values are printed only for comparison, since a real crystal may well not switch by so long a route.", "A far one, in space group C2/c, lies 94.2 meV per atom above the crystal. Its unrelaxed path's barrier is 457 meV per atom, and it carries 77.7 μC/cm²."]}, "run_times": {"this_property": ["r²SCAN+U relaxation, 7 runs (18 atoms, spin-polarised): from 9 s (36 k-points, 2 steps) to 29 s (48 k-points, 10 steps) on 16 vCPUs, summing to 2.1 min.", "r²SCAN+U single point (18 atoms, 200 k-points, spin-polarised): 17 s on 16 vCPUs (AMD EPYC).", "r²SCAN+U single point with band energies, 10 runs (18 atoms, 200 k-points, spin-polarised): from 11 s (bands at 15 k-points) to 48 s (bands at 105 k-points) on 16 vCPUs (AMD EPYC), summing to 4.0 min.", "r²SCAN+U single point with Berry-phase polarisation, 22 runs (18 atoms, 5×5×5 k-mesh, spin-polarised): 14 to 33 s each on 16 vCPUs, summing to 7.8 min.", "r²SCAN+U single point with Berry-phase polarisation (18 atoms, 5×5×5 k-mesh, spin-polarised): 34 s on 16 vCPUs (AMD EPYC).", "Together these used 4.0 vCPU-hours."]}}